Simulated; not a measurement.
{"formula": "HfCoSb", "space_group": "F-43m", "property": "Pockels effect", "method": {"name": "r²SCAN perturbation theory for χ⁽²⁾, the Raman tensors, the Born charges and the vibrations at Γ, in a clamped cell at 0 K and at low optical frequency", "program": "Our DFT code, with our own scripts for combining those by Veithen, Gonze and Ghosez's formula", "known_error": "In our tests on three crystals whose gaps in r²SCAN are under 1.5 eV, CdSe's r was 0.9 times the measured one, GaAs's 1.4 times, and CuCl's had the wrong sign."}, "notes": ["r is in Voigt's notation, with x, y and z along a, b and c. Symmetry gives the entries that aren't listed, and all change sign in the inverted crystal.", "Each largest value is over all polarisations of the light and directions of the field. The field's sense, which isn't given, is the one that makes r positive, and its parts' signs follow that.", "A field E changes the refractive index n by −n³rE/2.", "A direction in square brackets is a lattice vector's.", "The values leave out spin–orbit coupling.", "The remaining notes are on the crystal's structure and ground state.", "The gap in r²SCAN is typically 20 to 30% too narrow, by our tests."], "structure": {"cell": {"a": 6.028}, "sites": [["Hf", "4a", 0, 0, 0], ["Co", "4c", 0.25, 0.25, 0.25], ["Sb", "4b", 0.5, 0.5, 0.5]], "relaxed_in": "r²SCAN", "starting_structure": "a calculated one from the Open Quantum Materials Database"}, "values": {"largest_r_pm_per_V": 0.55, "largest_n3r_pm_per_V": 36.1, "largest_n3r_over_the_permittivity_along_the_field_pm_per_V": 1.48, "of_the_largest_r": {"light_polarised": "along [111]", "field": "along [111]", "electrons_part_pm_per_V": -0.55, "ions_part_pm_per_V": 1.1, "clamped_permittivity_along_the_field": 24.3, "vibrations_that_give_most": [{"frequency_cm-1": 236, "part_pm_per_V": 0.93, "kinetic_energy": "82% on Co and 13% on Sb"}, {"frequency_cm-1": 180, "part_pm_per_V": 0.17, "kinetic_energy": "53% on Sb and 45% on Hf"}]}, "r_pm_per_V": {"r41": -0.48}, "electrons_parts_pm_per_V": {"r41": 0.47}, "ions_parts_pm_per_V": {"r41": -0.95}, "refractive_index": 4.034}, "ground_state": {"method": "r²SCAN", "program": "our DFT code", "energy_above_hull_meV_per_atom": 0, "magnetic_order": "none"}, "repeats": [{"of": "the Pockels tensor", "report": ["Pockels effect: not repeated. The semilocal gap is under 1.8 eV, which is too narrow for the k-points that we allow in ABINIT."]}], "notes_on_the_results": {"notes": ["The electrons' response keeps r²SCAN's own gap, which is about 1.3 eV on its k-mesh, though a mesh can miss the band edges. The cell is clamped, as above its acoustic resonances, so the part that a piezoelectric strain adds is left out.", "The product n³r is largest for about the same light and field as r.", "The ratio of n³r to the clamped permittivity along the field is largest for about the same light and field as r."]}, "run_times": {"this_property": ["Our DFT code, r²SCAN DFPT Raman tensors and χ⁽²⁾ with their ground state (3 atoms, 6×6×6 k-mesh, further k-points of its own for the field's response): 25 s on 16 vCPUs (AMD EPYC).", "Our DFT code, r²SCAN DFPT Γ-point phonons, permittivity and Born charges with their ground state (3 atoms, 7×7×7 k-mesh, further k-points of its own for the field's response): 13 s on 4 vCPUs (AMD EPYC).", "Together these used 7.5 vCPU-minutes."]}}